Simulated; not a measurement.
{"formula": "Zn2Ge3O8", "space_group": "P4_332", "property": "refractive index and optical absorption", "method": {"name": "r²SCAN by independent particles, moved to HSE06's gap, without excitons, local fields, phonons or spin–orbit coupling", "program": "dft", "known_error": "In our tests on 54 crystals with direct gaps over 1.2 eV, it missed the refractive index measured below the gap by 3% on average, while Abbe numbers were about a quarter too high, and absorption near the edge was often only half the measured."}, "notes": ["The remaining notes are on the crystal's structure and ground state.", "The gap in r²SCAN is typically 20 to 30% too narrow, by our tests."], "structure": {"cell": {"a": 8.217}, "sites": [["Zn", "8c", 0.0027, 0.0027, 0.0027], ["Ge", "12d", 0.125, 0.3714, 0.8786], ["O", "8c", 0.3877, 0.3877, 0.3877], ["O", "24e", 0.0986, 0.1394, 0.3959]], "relaxed_in": "r²SCAN", "starting_structure": "a calculated one from the Materials Project"}, "values": {"refractive_index_at_long_wavelengths": 1.85, "electronic_permittivity": 3.42, "refractive_index_at_589_nm": 1.87, "abbe_number": 47, "onset_of_direct_absorption_at_1_per_μm_eV": 4.81, "onset_above_band_gap_eV": 0.22, "onset_of_direct_absorption_at_10_per_μm_eV": 5.46, "direct_absorption_at_589_nm_per_μm": 0, "efficiency_of_an_ideal_solar_cell_0.5_μm_thick_by_direct_absorption_percent": 0.0}, "ground_state": {"method": "r²SCAN", "program": "dft", "energy_above_hull_meV_per_atom": 5, "magnetic_order": "none"}, "notes_on_the_results": {"notes": ["Every transition is moved up by 1.26 eV, which makes the least direct gap 4.63 eV, as in HSE06. The band gap in HSE06 is 4.58 eV, and without phonons nothing is absorbed between the two.", "The transition across r²SCAN's least direct gap, at Γ, is forbidden or nearly so: its Kane energy 2|p|²/m is under 0.01 eV. The first transition at that point whose mean Kane energy is 1 eV or more lies 0.19 eV higher.", "Up to 12 eV, the mean ε₂, smoothed, has a peak of 3.2 at 9.6 eV.", "The onsets share the error of HSE06's gap. In our tests on crystals other than halides to which it gave 4 to 6 eV, HSE06 missed 14 measured band gaps by 0.4 eV on average, nearly always too narrow, and 28 edges of absorption by as much, either way."]}, "run_times": {"this_property": ["HSE06 single point with band energies (52 atoms, 3×3×3 k-mesh, bands at 1 k-point): 81 s on 32 vCPUs (AMD EPYC).", "r²SCAN single point with independent-particle optics (52 atoms, 32 k-points, 131 empty bands): 4.9 min on 16 vCPUs (AMD EPYC).", "r²SCAN single point with independent-particle optics (52 atoms, 32 k-points, 1 k-point for the optics, 75 empty bands): 40 s on 4 vCPUs (AMD EPYC).", "Together these used 2.1 vCPU-hours."]}}